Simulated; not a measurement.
{"step": "CCCHCO* → CHCC* + CO*", "face": "Ru(10-11)", "about": "Part of a network of reactions for the thermal atomic layer deposition of Ru on itself. The slab was cut from the crystal at rev-vdW-DF2's lattice (a = 2.711, c = 4.276 Å), and is 6.5 Å thick, with its lowest 50% of atoms held. In rev-vdW-DF2 its surface energy is 10% above that of the lowest face that was tried, (0001). In rev-vdW-DF2's tests of this slab with Cl, CO and an adatom, a finer k-mesh than the energies' moved an energy of adsorption by up to 0.02 eV (1.0%), a wider cell (where the site was the same) by 0.008 eV (0.4%), and more held layers by 0.09 eV (4.8%), where the percentages are of those energies' mean size.", "method": "Plane-wave PAW DFT in our DFT code. rev-vdW-DF2 made the structures and vibrations, from starts that learned potentials proposed, and r²SCAN+rVV10, optB88-vdW and RPBE are single points on those structures. optB88-vdW is close kin to rev-vdW-DF2, so their agreement shows little, and RPBE has no dispersion, so it binds large fragments too weakly. A star marks what is adsorbed. Each fragment is alone in its cell on a clean face, where a film that grows is crowded and rough. Energies are electronic, with no zero-point energy unless they say so. The slab is Ru56, with its lowest 28 atoms held, in a cell of 0.93 nm² by 22.5 Å, with a dipole correction. Its k-mesh is 2×2 shifted for structures and 3×3 for energies, which are extrapolated from a Gaussian smearing of 0.2 eV. Each energy had a search for lower electronic states. rev-vdW-DF2's also tested for a magnet, and the other methods have spin only where it found one. Wavenumbers are with the slab held still, so by the reduced mass the stretch of a bond to one of its atoms is too low, by up to about half where that atom is much the lighter. Reactants and products are each at their lowest found, and apart, from runs that aren't among those timed here. Atoms count as bonded within 1.22 times the sum of their covalent radii plus 0.1 Å, and hollows of different stacking aren't told apart.", "search": "The learned potential PET-MAD began 18 scans and 40 guesses with the bonds half made, and refined the lowest, which it also tried at 24 other places. Another learned potential climbed from 32 copies of the lowest tops. DFT tried 4 of the lowest paths, and a lower one may exist. Moves between sites and conformers are taken to be faster than the step. One calculator jumped between all these structures, which is the likely cause of any warning on its trajectory's energy.", "known_errors": ["Against 15 barriers of small molecules on Ru, Rh, Ir and NiAl, derived from measurements (three are those of functionals that match molecular beams, one of them RPBE), the mean absolute error was 0.41 eV (46% of the mean size) in rev-vdW-DF2, 0.50 (55%) in r²SCAN+rVV10, 0.35 (39%) in optB88-vdW and 0.16 (18%) in RPBE. On average rev-vdW-DF2 put the 7 from the gas 0.56 eV (77%) too low, the 5 splittings on the surface 0.29 eV (31%) too low and the 3 recombinations 0.28 eV (22%) too high. In rev-vdW-DF2, 29 differences between them of over 0.2 eV (0.87 on average) were 58% off, and 86% had the right sign. So rev-vdW-DF2 missed our pass mark (0.2 eV and 25%, with differences under 50% off and 85% right in sign). RPBE met it. Trends between faces are barely tested. No measured case had a halogen, a precursor or a large ligand, or was on Mo or a silicide.", "A random 162 steps were searched again on PET-MAD alone, about three times as hard and from another seed. In rev-vdW-DF2 its top was over 0.1 eV lower (about 14% of a typical barrier) in 24, and that much higher in 11. Only 10 of the lower ones were converged saddles that lead to the products, and those were at most 0.5 eV lower.", "As a test of the program alone, VASP made r²SCAN+rVV10 single points on the same structures for 1099 steps of smaller fragments without spin. Its barriers differed from our DFT code's by a mean 0.004 eV (0.6% of their mean size), and by at most 0.03."], "outcome": "The top is a saddle that was converged on DFT's forces, with a negative curvature along its mode. DFT relaxations from its two sides gave the structures before and after it. Those could stop at 0.05 eV/Å, so either may be a shelf and no true minimum.", "top_above_the_reactants_eV": {"rev-vdW-DF2": 0.53, "r²SCAN+rVV10": 0.61, "optB88-vdW": 0.54, "RPBE": 0.27, "range": "0.34 eV, 70% of their mean size (0.08 eV without RPBE)"}, "reaction_energy_eV": {"rev-vdW-DF2": -0.77, "r²SCAN+rVV10": -0.79, "optB88-vdW": -0.7, "RPBE": -0.86, "range": "0.16 eV, 21% of their mean size (0.09 eV without RPBE)", "signs": "agree"}, "rates": {"about": "By transition-state theory, at kT/h over the highest in free energy of the top and the two sides, with no tunnelling, diffusion or count of equivalent paths. Where two fragments meet, a constant is per site, and is to be multiplied by both coverages. The adsorbate's atoms vibrate harmonically on a rigid slab, with imaginary modes and those under 50 cm⁻¹ raised to that, which understates the entropy of what is loosely bound.", "°C": [200, 300, 400], "forward": {"rev-vdW-DF2_zero_point_change_to_the_top_eV": -0.06, "rev-vdW-DF2_prefactor_over_the_top_at_300_°C_per_s": "3.3e+13", "log10_rate_constant_per_s": {"rev-vdW-DF2": [8.4, 9.4, 10.1], "r²SCAN+rVV10": [7.6, 8.7, 9.5], "optB88-vdW": [8.4, 9.3, 10.0], "RPBE": [11.2, 11.7, 12.0], "range": [3.6, 3.0, 2.5], "range_without_RPBE": [0.8, 0.7, 0.6]}}, "backward": {"rev-vdW-DF2_zero_point_change_to_the_top_eV": 0.04, "rev-vdW-DF2_prefactor_over_the_top_at_300_°C_per_s": "3.8e+12", "log10_rate_constant_per_s": {"rev-vdW-DF2": [-1.7, 0.8, 2.5], "r²SCAN+rVV10": [-2.8, -0.1, 1.8], "optB88-vdW": [-1.0, 1.3, 3.0], "RPBE": [0.1, 2.3, 3.8], "range": [2.9, 2.4, 2.0], "range_without_RPBE": [1.8, 1.4, 1.2]}}}, "in_rev-vdW-DF2": {"apart": {"CCCHCO*": "C to 3 Ru (×2); C to 2 Ru; C to 1 Ru; O to 1 Ru", "CHCC*": "C to 4 Ru; C to 2 Ru (×2)", "CO*": "C to 4 Ru"}, "along_the_path": {"before": {"eV_against_the_top_on_the_structures_mesh": -0.37, "parting_C3–C5_Å": 1.44, "bonded": "C to 4 Ru; C to 2 Ru (×2); C to 1 Ru; O to 1 Ru"}, "top": {"eV_against_the_top_on_the_structures_mesh": 0.0, "parting_C3–C5_Å": 1.58, "bonded": "C to 4 Ru; C to 2 Ru; C to 1 Ru (×2)"}, "after": {"eV_against_the_top_on_the_structures_mesh": -1.16, "parting_C3–C5_Å": 2.95, "bonded": "C to 4 Ru; C to 2 Ru (×3)"}}, "at_the_top": {"bonds_to_the_slab_Å": {"C1–Ru(s)": [2.06, 2.08, 2.3, 2.3], "C2–Ru(s)": [2.05, 2.27], "C3–Ru(s)": [2.24], "C5–Ru(s)": [1.94]}, "own_bonds_Å": {"C1–C2": 1.38, "C2–C3": 1.4, "C3–H4": 1.1, "C3–C5": 1.58, "C5–O6": 1.19}, "bader_charge_e": -0.97, "bader_charges_e": {"C1": -0.45, "C2": -0.28, "C3": -0.12, "H4": 0.1, "C5": 0.85, "O6": -1.06}, "work_function_eV": {"clean": 5.2, "with_it": 5.35}, "d_band_centre_of_the_bonded_atoms_when_clean_eV": -1.38, "largest_move_of_a_slab_atom_Å": 0.21, "wavenumbers_cm-1": "139i 55 145 262 297 349 367 406 451 493 523 626 782 969 1142 1453 1751 3016", "structure_Å": "C1 0.00 0.00 0.93; C2 1.28 -0.18 1.41; C3 2.41 0.45 1.96; H4 2.35 1.30 2.64; C5 3.77 -0.36 2.07; O6 4.32 -0.74 3.06; Ru(s) 1.43 1.38 -0.23; Ru(s) 1.43 -1.34 -0.28; Ru(s) -1.26 1.41 0.06; Ru(s) -1.27 -1.37 0.05; Ru(s) 3.71 0.05 0.18"}}, "run_times": ["a search for a fragment's poses with the learned potential PET-MAD (62 atoms): 497 s on 16 vCPUs (AMD EPYC).", "a search for a step's saddles with the learned potential PET-MAD (62 atoms): 746 s on 16 vCPUs (Intel Xeon).", "rev-vdW-DF2 search for a saddle and its ends in our DFT code, with the learned potential PET-MAD choosing the steps, 2 runs (62 atoms): 706 to 1,591 s each on 16 vCPUs (AMD EPYC, Intel Xeon).", "rev-vdW-DF2 relaxation of a slab in our DFT code (56 atoms): 27 s on 16 vCPUs (AMD EPYC).", "rev-vdW-DF2 single point on a slab in our DFT code, with a search for lower electronic states, 3 runs (56 to 62 atoms): 19 to 446 s each on 16 vCPUs (AMD EPYC, Intel Xeon).", "r²SCAN+rVV10 single point on a slab in our DFT code, with a search for lower electronic states, 2 runs (56 to 62 atoms): 134 to 135 s each on 16 vCPUs (AMD EPYC).", "optB88-vdW single point on a slab in our DFT code, with a search for lower electronic states, 2 runs (56 to 62 atoms): 45 to 99 s each on 16 vCPUs (AMD EPYC, Intel Xeon).", "RPBE single point on a slab in our DFT code, with a search for lower electronic states, 2 runs (56 to 62 atoms): 45 to 65 s each on 16 vCPUs (Intel Xeon).", "searches for saddles and their ends with a learned potential, and not DFT (62 atoms): 26 s on one shared H100.", "rev-vdW-DF2 force constants of an adsorbate by finite differences in our DFT code (62 atoms): 889 s on 16 vCPUs (Intel Xeon)."]}